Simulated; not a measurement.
{"formula": "CaAg2Ge", "space_group": "P4/nmm", "property": "electric field gradients and quadrupole couplings", "method": {"name": "r²SCAN", "program": "dft", "known_error": "In our tests on 74 crystals, 83 quadrupole couplings of various elements lay typically 10% from the measured ones, and within 25% four times in five, though small ones can be far off."}, "notes": ["The gradients are for atoms at rest. Vzz is the tensor's principal value of largest size. A coupling is the size of eQVzz/h, for the isotope's tabulated quadrupole moment Q (Stone, IAEA, INDC(NDS)-0833, 2021)."], "caution": "Some of these results are doubtful; see the notes after them.", "values": {"sites": {"Ca": {"Vzz_1e21_V_per_m2": 0.96, "asymmetry": 0.0, "Vzz_axis": "along c", "isotope": "43Ca", "quadrupole_coupling_size_MHz": 0.95, "highest_NQR_line_MHz": 0.204}, "Ag": {"Vzz_1e21_V_per_m2": -15.6, "asymmetry": 0.49}, "Ge": {"Vzz_1e21_V_per_m2": 2.79, "asymmetry": 0.0, "isotope": "73Ge", "quadrupole_coupling_size_MHz": 13.2, "highest_NQR_line_MHz": 2.2}}}, "structure": {"origin_choice": 2, "cell": {"a": 5.755, "c": 5.466}, "sites": [["Ca", "2a", 0.75, 0.25, 0], ["Ag", "4e", 0, 0, 0.5], ["Ge", "2c", 0.25, 0.25, 0.1972]], "relaxed_in": "r²SCAN", "starting_structure": "a calculated one from the Alexandria database"}, "ground_state": {"method": "r²SCAN", "program": "dft", "energy_above_hull_meV_per_atom": 67, "magnetic_order": "none"}, "notes_on_the_results": {"notes": ["At Ag and Ge, a coarser mesh of k-points may change the gradient by up to a quarter, or by 0.04 × 10²¹ V/m² where it is small."]}, "run_times": {"this_property": ["r²SCAN single point with electric field gradients (8 atoms, 2,178 k-points): 14 s on 16 vCPUs (AMD EPYC).", "r²SCAN single point with electric field gradients (8 atoms, 1,008 k-points): 13 s on 4 vCPUs (AMD EPYC).", "Together these used 4.6 vCPU-minutes."]}}